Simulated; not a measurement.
{"formula": "CsAgCu2S2", "space_group": "C2/m", "property": "relaxed structure and formation energy", "method": {"name": "r²SCAN+rVV10", "program": "dft"}, "notes": ["The hull is built from a list of measured and predicted phases of these elements, in the same method. Most of those were relaxed by a learned potential and then loosely by DFT, which in a few left the potential's cell as it was.", "In our tests the cohesive energies of 22 transition metals missed by 0.4 eV per atom on average, and a compound carries its elements' errors in proportion.", "The formation energy is relative to bcc Cs, fcc Ag, fcc Cu and orthorhombic S₈.", "Our list of phases has no other structure of this formula, so none was compared.", "r²SCAN+rVV10 puts Cu's and Ag's filled d levels too high, so such a compound's gap is typically 0.6 to 1.1 eV too narrow, and can close."], "structure": {"cell": {"a": 9.736, "b": 5.307, "c": 6.346, "beta": 92.19}, "sites": [["Cs", "2a", 0, 0, 0], ["Ag", "2d", 0, 0.5, 0.5], ["Cu", "4f", 0.25, 0.25, 0.5], ["S", "4i", 0.3189, 0, 0.7485]], "relaxed_in": "r²SCAN+rVV10", "before_relaxation": {"source": "a calculated one from the Open Quantum Materials Database", "space_group": "C2/m", "cell": {"a": 10.098, "b": 5.631, "c": 5.924, "beta": 92.57}, "sites": [["Cs", "2a", 0, 0, 0], ["Ag", "2d", 0, 0.5, 0.5], ["Cu", "4f", 0.25, 0.25, 0.5], ["S", "4i", 0.3213, 0, 0.7557]]}}, "values": {"formation_energy_eV_per_atom": -0.563, "energy_above_hull_meV_per_atom": 42, "cohesive_energy_eV_per_atom": 3.62, "band_gap_eV": 1.78, "gap_is_direct": false, "least_direct_gap_eV": 2.08, "density_g_per_cm3": 4.38, "volume_Å3_per_atom": 27.31, "magnetic_order": "none", "dimensions_of_bonding": 3, "is_polar": false, "nearest_neighbours_Å": {"Cu–S": 2.15, "Ag–S": 2.41, "Cs–S": 3.53}, "neighbours": {"Cs": "6 S (4 at 3.53 and 2 at 3.54 Å) [CsS₆ octahedron, angles 77 to 103°]", "Ag": "2 S at 2.41 Å (180° apart) and 4 Cu at 2.77 Å", "Cu": "2 S at 2.15 Å (180° apart), 2 Cu at 2.65 Å and 2 Ag at 2.77 Å", "S": "2 Cu at 2.15 Å (76° apart), 1 Ag at 2.41 Å and 3 Cs (2 at 3.53 and 1 at 3.54 Å) [SCu₂AgCs₃ octahedron, angles 75 to 103°]"}, "lowest_mixture_of_other_formulas": [{"formula": "CsCu2S2", "space_group": "I4/mmm", "share_of_atoms": 0.833, "formation_energy_eV_per_atom": -0.726, "structure_is_by_analogy": true}, {"formula": "Ag", "share_of_atoms": 0.167}], "energy_above_that_mixture_meV_per_atom": 42}, "notes_on_the_results": {"notes": ["DFT reaches this structure both by itself and after a learned potential has taken the relaxation's first steps. No distortion of lower symmetry was looked for, except any that an order of spins or orbitals brings, so the crystal may be unstable against one.", "The relaxed crystal is itself among the listed phases, one from OQMD.", "No moments survive from a start with parallel spins.", "The band gap is indirect, from the zone-boundary point k = (0, 0, 0.5) to the zone-boundary point k = (0.5, 0.5, 0). The least direct gap lies at a point near k = (0.02, 0, 0.21). Here k is in the reciprocal axes of the conventional cell."], "on_the_method": {"known_error": "On compounds with a large volume per atom in our tests, it missed measured formation enthalpies by 0.06 eV per atom and volumes by 1.7% on average. Its competing phases and elements may have used any of our builds. Put on one zero, their energies agreed within 0.13 meV per atom in nine of ten, but about one magnetic run in fifty ended in another state."}}, "run_times": {"relaxation_and_ground_state": ["The learned potential PET-MAD, first guess at the structure, which DFT may not use (6 atoms): 11 s on 4 vCPUs (AMD EPYC).", "r²SCAN+rVV10 single point, 3 runs (6 atoms): from 10 s (60 k-points, spin-polarised) to 13 s (240 k-points) on 4 vCPUs (Intel Xeon), summing to 34 s.", "r²SCAN+rVV10 relaxation, 3 runs (6 atoms): from 9 s (36 k-points, 2 steps) to 15 s (60 k-points, 5 steps) on 4 vCPUs (Intel Xeon), summing to 37 s.", "r²SCAN+rVV10 single point with band energies, 2 runs (6 atoms, 60 k-points): 13 s (bands at 22 k-points) and 17 s (bands at 113 k-points) on 4 vCPUs (Intel Xeon).", "Together these used 7.5 vCPU-minutes."]}}